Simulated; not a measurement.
{"formula": "Ba2P2S6", "space_group": "P2_1/c", "property": "phonon spectrum", "method": {"name": "harmonic phonons by finite displacements in r²SCAN+rVV10", "program": "The DFT code for the forces and phonopy 4.13 for the interpolation, with our own scripts for the force constants and sums", "known_error": "In our tests of r²SCAN on insulators without moments, the highest optical frequency at Γ, without any longitudinal shift, was typically 1.3% from the measured one (91 crystals) and the entropy at 298 K 1.2% (62), with nine in ten within about 6 and 4%, but one soft polar mode was 30% too low."}, "notes": ["The force constants are from frozen waves at 8 distinct wavevectors, on a superlattice that is at least 13 Å across.", "The LO–TO splitting is from Born charges and ε∞ found by perturbation theory with r²SCAN.", "The optical frequencies at Γ are without the shift of the longitudinal modes.", "The sums over the modes are given whether or not the crystal survives to each temperature, and leave out anharmonicity and thermal expansion.", "An instability between the calculated wavevectors could be missed, as could a weak one to a uniform strain.", "The Debye temperature is that of a Debye spectrum with the same mean frequency, and can lie far from the usual one, which rests on the sound waves.", "The dispersion's lines are in the reciprocal axes of the conventional cell, and run from Γ up to the wave that doubles the primitive cell. A point with * is interpolated, which is least sure for the lowest branches, and can make a real mode imaginary. At ζ = 0 the longitudinal modes have their shift for that direction.", "Wavevectors q are in the reciprocal axes of the conventional cell.", "The remaining notes are on the crystal's structure and ground state.", "The gap in r²SCAN+rVV10 is typically 20 to 30% too narrow, by our tests."], "values": {"has_imaginary_modes": false, "highest_frequency_cm-1": 623, "optical_frequencies_at_gamma_cm-1": [51, 62, 69, 70, 72, 74, 76, 77, 94, 98, 98, 101, 103, 107, 110, 116, 121, 127, 128, 138, 139, 140, 144, 161, 164, 166, 170, 189, 196, 197, 203, 205, 205, 234, 237, 252, 256, 258, 258, 273, 277, 284, 287, 383, 385, 446, 447, 561, 562, 577, 581, 585, 588, 589, 602, 607, 608], "highest_longitudinal_frequency_at_gamma_cm-1": 623, "frequencies_at_zone_boundary_cm-1": {"q = (0, 1/2, 0)": [32, 32, 48, 48, 59, 59, 65, 65, 74, 74, 83, 83, 101, 101, 104, 104, 111, 111, 122, 122, 127, 127, 137, 137, 143, 143, 166, 166, 168, 168, 195, 195, 199, 199, 203, 203, 235, 235, 254, 254, 260, 260, 274, 274, 290, 290, 384, 384, 449, 449, 561, 561, 582, 582, 587, 587, 595, 595, 611, 611], "q = (1/2, 0, 0)": [36, 44, 50, 54, 63, 64, 68, 73, 77, 81, 84, 89, 91, 102, 106, 106, 109, 109, 119, 122, 124, 124, 143, 145, 146, 148, 161, 163, 169, 174, 195, 196, 202, 203, 206, 207, 238, 241, 251, 255, 260, 265, 271, 273, 281, 290, 382, 384, 445, 445, 561, 564, 583, 583, 583, 589, 594, 595, 609, 619], "q = (0, 1/2, 1/2)": [37, 37, 48, 48, 50, 50, 63, 63, 77, 77, 88, 88, 99, 99, 104, 104, 112, 112, 123, 123, 123, 123, 138, 138, 140, 140, 165, 165, 170, 170, 194, 194, 200, 200, 204, 204, 235, 235, 254, 254, 259, 259, 274, 274, 288, 288, 385, 385, 448, 448, 561, 561, 582, 582, 586, 586, 595, 595, 612, 612], "q = (0, 0, 1/2)": [37, 37, 41, 41, 64, 64, 68, 68, 70, 70, 84, 84, 95, 95, 100, 100, 107, 107, 124, 124, 133, 133, 141, 141, 144, 144, 164, 164, 168, 168, 196, 196, 198, 198, 204, 204, 235, 235, 256, 256, 259, 259, 274, 274, 288, 288, 384, 384, 448, 448, 562, 562, 579, 579, 587, 587, 595, 595, 617, 617], "q = (1/2, 0, 1/2)": [42, 42, 57, 57, 65, 65, 71, 71, 78, 78, 83, 83, 96, 96, 101, 101, 115, 115, 117, 117, 126, 126, 142, 142, 149, 149, 165, 165, 170, 170, 196, 196, 202, 202, 205, 205, 242, 242, 252, 252, 263, 263, 272, 272, 285, 285, 383, 383, 445, 445, 563, 563, 583, 583, 584, 584, 602, 602, 611, 611], "q = (1/2, 1/2, 1/2)": [48, 48, 52, 52, 62, 62, 65, 65, 75, 75, 83, 83, 96, 96, 112, 112, 118, 118, 118, 118, 120, 120, 143, 143, 149, 149, 166, 166, 172, 172, 194, 194, 198, 198, 206, 206, 240, 240, 253, 253, 264, 264, 272, 272, 286, 286, 384, 384, 446, 446, 563, 563, 579, 579, 597, 597, 600, 600, 604, 604], "q = (1/2, 1/2, 0)": [49, 49, 52, 52, 55, 55, 63, 63, 82, 82, 88, 88, 99, 99, 110, 110, 112, 112, 119, 119, 122, 122, 142, 142, 148, 148, 165, 165, 172, 172, 196, 196, 200, 200, 205, 205, 239, 239, 252, 252, 263, 263, 272, 272, 287, 287, 384, 384, 446, 446, 563, 563, 581, 581, 590, 590, 598, 598, 609, 609]}, "dispersion_cm-1": {"(ζ, 0, 0)": {"ζ = 0": [0, 0, 0, 51, 62, 69, 70, 72, 74, 76, 77, 96, 98, 98, 101, 107, 110, 112, 121, 127, 128, 131, 139, 140, 140, 144, 161, 164, 166, 170, 189, 196, 197, 203, 205, 205, 234, 242, 252, 256, 258, 258, 273, 277, 286, 287, 383, 385, 446, 450, 561, 562, 577, 581, 585, 589, 597, 607, 608, 611], "ζ = 1/4*": [23, 24, 51, 55, 58, 64, 68, 74, 75, 80, 80, 92, 95, 100, 100, 103, 110, 112, 120, 122, 127, 129, 140, 141, 145, 145, 163, 165, 167, 169, 193, 197, 200, 203, 204, 207, 237, 241, 251, 254, 261, 262, 272, 273, 284, 288, 383, 384, 446, 448, 561, 563, 580, 581, 586, 588, 596, 600, 610, 614], "ζ = 1/2": [36, 44, 50, 54, 63, 64, 68, 73, 77, 81, 84, 89, 91, 102, 106, 106, 109, 109, 119, 122, 124, 124, 143, 145, 146, 148, 161, 163, 169, 174, 195, 196, 202, 203, 206, 207, 238, 241, 251, 255, 260, 265, 271, 273, 281, 290, 382, 384, 445, 445, 561, 564, 583, 583, 583, 589, 594, 595, 609, 619]}, "(0, ζ, 0)": {"ζ = 0": [0, 0, 0, 51, 62, 69, 70, 72, 74, 76, 77, 94, 98, 101, 103, 106, 110, 116, 121, 122, 128, 130, 138, 139, 140, 144, 161, 164, 168, 170, 189, 196, 197, 203, 205, 205, 234, 237, 252, 257, 258, 258, 273, 277, 284, 296, 383, 385, 447, 452, 561, 562, 577, 581, 588, 589, 589, 602, 608, 614], "ζ = 1/4*": [18, 28, 28, 52, 62, 63, 66, 67, 72, 77, 80, 89, 101, 101, 104, 104, 110, 117, 118, 123, 126, 130, 137, 137, 141, 144, 163, 165, 167, 170, 192, 196, 198, 202, 203, 205, 234, 236, 253, 255, 258, 260, 273, 276, 286, 294, 384, 385, 448, 451, 561, 562, 579, 582, 587, 588, 591, 600, 608, 613], "ζ = 1/2": [32, 32, 48, 48, 59, 59, 65, 65, 74, 74, 83, 83, 101, 101, 104, 104, 111, 111, 122, 122, 127, 127, 137, 137, 143, 143, 166, 166, 168, 168, 195, 195, 199, 199, 203, 203, 235, 235, 254, 254, 260, 260, 274, 274, 290, 290, 384, 384, 449, 449, 561, 561, 582, 582, 587, 587, 595, 595, 611, 611]}, "(0, 0, ζ)": {"ζ = 0": [0, 0, 0, 51, 62, 69, 70, 72, 74, 76, 77, 94, 98, 98, 101, 103, 107, 110, 121, 127, 128, 130, 139, 140, 144, 148, 161, 166, 166, 170, 189, 196, 197, 203, 205, 205, 234, 237, 256, 257, 258, 258, 273, 277, 287, 288, 383, 385, 446, 450, 561, 562, 577, 581, 585, 589, 589, 607, 608, 621], "ζ = 1/4*": [21, 22, 33, 49, 55, 67, 68, 69, 71, 81, 81, 92, 94, 97, 101, 101, 104, 109, 120, 127, 130, 134, 139, 140, 143, 147, 162, 166, 166, 169, 192, 196, 197, 202, 205, 205, 234, 237, 256, 256, 259, 259, 273, 276, 288, 288, 383, 385, 447, 450, 562, 562, 577, 580, 586, 588, 591, 601, 613, 620], "ζ = 1/2": [37, 37, 41, 41, 64, 64, 68, 68, 70, 70, 84, 84, 95, 95, 100, 100, 107, 107, 124, 124, 133, 133, 141, 141, 144, 144, 164, 164, 168, 168, 196, 196, 198, 198, 204, 204, 235, 235, 256, 256, 259, 259, 274, 274, 288, 288, 384, 384, 448, 448, 562, 562, 579, 579, 587, 587, 595, 595, 617, 617]}}, "density_of_states": {"bin_width_cm-1": 40, "percent_of_modes": [2, 14, 15, 12, 12, 7, 11, 3, 0, 3, 0, 3, 0, 0, 13, 4]}, "mean_frequency_cm-1": 241, "mean_frequency_by_element_cm-1": {"Ba": 81, "P": 420, "S": 235}, "debye_temperature_of_the_mean_frequency_K": 463, "widest_gap_cm-1": 109, "branch_groups": [{"branches": 26, "range_cm-1": [0, 153], "kinetic_energy_percent": {"S": 47, "Ba": 44}}, {"branches": 4, "range_cm-1": [161, 174], "kinetic_energy_percent": {"S": 93}}, {"branches": 6, "range_cm-1": [189, 207], "kinetic_energy_percent": {"S": 91}}, {"branches": 2, "range_cm-1": [234, 243], "kinetic_energy_percent": {"S": 90}}, {"branches": 8, "range_cm-1": [250, 296], "kinetic_energy_percent": {"S": 78, "P": 22}}, {"branches": 2, "range_cm-1": [382, 385], "kinetic_energy_percent": {"S": 80, "P": 20}}, {"branches": 2, "range_cm-1": [445, 452], "kinetic_energy_percent": {"S": 78, "P": 22}}, {"branches": 2, "range_cm-1": [561, 564], "kinetic_energy_percent": {"P": 76, "S": 24}}, {"branches": 8, "range_cm-1": [577, 623], "kinetic_energy_percent": {"P": 63, "S": 37}}], "zero_point_energy_meV_per_atom": 44.9, "vibrational_free_energy_meV_per_atom": {"50 K": 44, "100 K": 40, "200 K": 23, "298 K": -4, "600 K": -126, "1000 K": -346}, "vibrational_entropy_J_per_K_mol_atoms": {"50 K": 4.0, "100 K": 10.9, "200 K": 22.2, "298 K": 30.3, "600 K": 46.3, "1000 K": 58.7}, "isochoric_heat_capacity_J_per_K_mol_atoms": {"50 K": 6.9, "100 K": 13.2, "200 K": 19.0, "298 K": 21.5, "600 K": 23.9, "1000 K": 24.6}, "isochoric_specific_heat_at_298_K_J_per_g_K": 0.407, "mean_on_site_force_constant_N_per_m": {"Ba": 64, "P": 395, "S": 145}, "rms_displacement_along_one_axis_at_298_K_Å": {"Ba": 0.121, "P": 0.104, "S": 0.123}, "rms_displacement_along_one_axis_at_0_K_Å": {"Ba": 0.043, "P": 0.048, "S": 0.057}, "rms_displacement_by_axis_at_298_K_Å": {"Ba": {"a": 0.119, "b": 0.133, "c": 0.113}, "P": {"a": 0.103, "b": 0.11, "c": 0.098}, "S": {"a": 0.119, "b": 0.135, "c": 0.113}}}, "structure": {"cell": {"a": 6.738, "b": 7.568, "c": 11.951, "beta": 123.17}, "sites": [["Ba", "4e", 0.2103, 0.0932, 0.2497], ["P", "4e", 0.1067, 0.6154, 0.061], ["S", "4e", 0.1369, 0.2054, 0.9622], ["S", "4e", 0.283, 0.7023, 0.9784], ["S", "4e", 0.3136, 0.5265, 0.2508]], "relaxed_in": "r²SCAN+rVV10", "starting_structure": "a measured one from the Crystallography Open Database"}, "ground_state": {"method": "r²SCAN+rVV10", "program": "dft", "energy_above_hull_meV_per_atom": 0, "magnetic_order": "none"}, "notes_on_the_results": {"notes": ["The zone's boundary is listed only where a wave doubles the cell. The softest mode there has 58% of its kinetic energy on Ba and 34% on S."]}, "run_times": {"this_property": ["r²SCAN+rVV10 single point (20 atoms, 32 k-points): 22 s on 4 vCPUs (AMD EPYC).", "r²SCAN+rVV10 single point, 137 runs: from 6 s (20 atoms, 32 k-points) to 25 s (40 atoms, 16 k-points) on 16 vCPUs (AMD EPYC), summing to 38 min.", "r²SCAN DFPT permittivity and Born charges with their ground state (20 atoms, 24 k-points, further k-points of its own for the field's response): 24 s on 16 vCPUs (AMD EPYC).", "phonopy, phonon spectrum and thermal properties from given force constants (20 atoms): 5 s on 4 vCPUs (AMD EPYC).", "phonopy, phonon density of states from given force constants (20 atoms): 3 s on 4 vCPUs (AMD EPYC).", "phonopy, phonon dispersion from given force constants (20 atoms): 2 s on 4 vCPUs (AMD EPYC).", "Together these used 10 vCPU-hours."]}}